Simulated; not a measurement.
{"material": "amorphous Hf₈₁Zr₁₉ oxide", "family": "amorphous high-κ oxides", "design": {"base": "Hf", "second": "Zr", "second_percent": 19, "third": null, "third_percent": 0, "fourth": null, "fourth_percent": 0, "nitrogen": 0}, "nominal_atomic_percent": {"Hf": 27.0, "O": 66.67, "Zr": 6.33}, "method": "One cell of this glass, which learned potentials quenched from the melt and DFT then relaxed. One cell's values scatter about the glass's. Springs kept the hot anions from pairing. So fast a quench leaves more disorder than a real glass has, and the composition may really crystallise or unmix. VASP then calculated the cells in r²SCAN+rVV10 at one k-point, without spin. A cell counts as relaxed if no force is over 0.15 eV/Å. A learned potential proposes how the ions follow a strain or a field, and directions in which it slides are pinned. That can leave one cell's modulus a fifth too high. The moduli are Voigt's averages, an upper bound. Neighbours are counted within 1.32 times the cation's usual distance to its three nearest anions, and their means are over the cations. The mean bond length averages each kind of bond's median. The formation energy is from the elements' crystals and molecules, whose runs had their own cutoff and k-meshes, with no correction. The electrons' responses are plain r²SCAN's. The spectrum is of independent electrons on a finer mesh, with the empty bands raised by HSE06's shift. Tauc's line is fitted where α is 30,000 to 200,000 per cm, and no gap is given where it ends well below the cells' lowest transitions. The index is at 633 nm, from ε∞ in a finite field, with that spectrum's dispersion.", "check_against_measurements": {"summary": "Against measurements on dense films and bulk glasses of oxides and oxynitrides, this method's mean error, and its root-mean-square error in a change, were: density 1% low and 5% (45 cases); Young's modulus 18% low and 21% (29 cases); index 1% high and 3% (34 cases); dielectric constant κ 3% low and 37% (76 cases); Tauc gap 13% low and 23% (31 cases, and 1 with no value). Over amorphous materials of all sorts, they were 1% high and 2% for 50 bond lengths, and 1% high and 13% for 53 coordination numbers. No formation energy or thermal conductivity was compared.", "properties": {"density": {"bar": "met", "least_change_taken_as_resolved": "12%"}, "Young's modulus": {"bar": "missed, with an error in a change of 21% (23% among films), against a bar of 11% and 64% for predicting no change", "least_change_taken_as_resolved": "26%"}, "refractive index": {"bar": "missed, with an error in a change of 4.1% among films, against a bar of 3.5% and 19% for predicting no change", "least_change_taken_as_resolved": "7%"}, "dielectric constant κ": {"bar": "missed, with an error in a change of 37% (45% among films), against a bar of 15% and 90% for predicting no change", "least_change_taken_as_resolved": "57%"}, "Tauc gap": {"bar": "missed, with an error in a change of 23%, against a bar of 9% and 39% for predicting no change", "least_change_taken_as_resolved": "26%"}, "mean bond length": {"bar": "missed, with an error in a change of 2.7% among films, against a bar of 2% and 22% for predicting no change", "least_change_taken_as_resolved": "4%"}, "mean coordination number": {"bar": "missed, with an error in a change of 13% (15% among films), against a bar of 10% and 69% for predicting no change", "least_change_taken_as_resolved": "17%"}}}, "atoms_in_the_cell": {"Hf": 27, "O": 66, "Zr": 6}, "density_g_per_cm3": 8.864, "youngs_modulus_gpa": 152.269, "mean_coordination": 6.727, "mean_bond_length_angstrom": 2.117, "formation_energy_ev_per_atom": -3.709, "static_dielectric_constant": 23.575, "refractive_index": 2.127, "tauc_gap_ev": 5.281, "bulk_modulus_gpa": 139.35, "shear_modulus_gpa": 57.77, "electronic_dielectric_constant": 4.387, "hse06_gap_between_levels_at_gamma_ev": 5.083, "failures": [], "structure_from_the_learned_potential": {"cubic_cell_side_angstrom": 10.679, "positions_angstrom": {"Hf": [[8.103, 5.584, 2.004], [10.395, 0.923, 8.212], [7.379, 3.214, 8.552], [5.925, 5.7, 5.05], [4.991, 6.569, 1.824], [6.958, 2.73, 3.368], [1.013, 6.843, 8.582], [2.806, 0.708, 10.355], [2.132, 3.701, 9.193], [8.774, 6.125, 9.372], [10.152, 3.542, 0.181], [8.003, 8.334, 7.198], [3.299, 8.062, 10.124], [10.33, 8.714, 0.335], [8.484, 0.815, 0.366], [1.921, 1.63, 5.592], [2.221, 9.029, 2.752], [0.348, 9.149, 5.541], [10.443, 4.159, 7.013], [6.562, 8.147, 10.188], [10.34, 3.876, 3.618], [5.642, 10.416, 1.838], [5.249, 3.026, 0.597], [4.977, 5.587, 8.369], [8.13, 0.79, 5.883], [10.12, 0.69, 3.168], [7.98, 8.203, 4.098]], "O": [[6.802, 6.55, 0.803], [7.16, 1.142, 2.062], [3.393, 2.719, 10.43], [0.167, 4.534, 9.034], [9.844, 10.453, 9.853], [9.376, 2.206, 6.904], [3.241, 3.213, 5.291], [1.35, 3.94, 0.513], [1.246, 1.657, 9.475], [3.051, 7.35, 1.564], [10.521, 6.6, 10.521], [5.938, 4.215, 9.613], [8.547, 8.042, 10.281], [3.824, 9.895, 9.393], [8.626, 4.658, 7.88], [7.007, 9.674, 5.881], [9.193, 10.191, 4.48], [4.712, 2.402, 2.545], [6.539, 6.588, 3.288], [6.159, 4.083, 7.031], [0.862, 0.217, 6.602], [6.798, 1.904, 10.121], [4.874, 6.793, 10.055], [9.522, 10.163, 1.67], [4.763, 0.869, 0.363], [9.201, 2.221, 9.539], [9.724, 7.233, 8.007], [10.362, 4.86, 5.216], [6.874, 1.473, 7.539], [2.058, 10.324, 1.14], [7.023, 6.82, 8.517], [4.214, 4.77, 1.427], [8.487, 4.625, 0.003], [5.068, 8.634, 0.936], [2.281, 5.961, 10.079], [3.252, 7.235, 8.207], [9.413, 8.023, 5.578], [4.205, 8.531, 5.675], [8.25, 4.384, 3.665], [0.712, 7.948, 1.884], [0.786, 2.191, 3.996], [3.724, 0.738, 5.61], [3.658, 4.181, 8.091], [8.826, 2.002, 4.187], [5.61, 3.81, 4.495], [6.519, 9.432, 3.379], [6.958, 10.1, 0.165], [6.728, 3.913, 1.746], [4.574, 6.049, 6.412], [1.315, 8.242, 7.019], [1.325, 8.579, 9.795], [1.264, 2.755, 7.208], [9.114, 10.198, 7.268], [1.703, 4.688, 3.059], [4.205, 5.945, 3.802], [7.197, 7.094, 5.741], [6.5, 9.301, 8.432], [4.375, 1.538, 8.073], [1.415, 5.58, 7.05], [8.898, 7.34, 2.634], [1.75, 7.976, 4.505], [10.115, 4.931, 1.886], [6.278, 1.396, 5.017], [4.041, 9.98, 3.123], [1.084, 10.348, 3.889], [9.744, 2.121, 1.584]], "Zr": [[2.818, 7.13, 6.111], [5.106, 10.033, 4.956], [5.701, 0.4, 9.045], [1.379, 5.908, 1.294], [4.933, 2.523, 6.368], [3.631, 4.001, 3.371]]}}, "structure_relaxed_by_dft": {"cubic_cell_side_angstrom": 10.636, "positions_angstrom": {"Hf": [[8.123, 5.63, 2.022], [10.356, 0.93, 8.176], [7.343, 3.174, 8.493], [6.041, 5.633, 4.936], [5.088, 6.351, 1.691], [6.824, 2.737, 3.381], [0.899, 6.784, 8.537], [2.959, 0.752, 10.039], [2.096, 3.811, 9.136], [8.544, 6.085, 9.489], [10.123, 3.482, 0.199], [8.025, 8.281, 7.193], [3.192, 8.051, 10.181], [10.211, 8.635, 0.326], [8.445, 0.814, 0.342], [1.889, 1.625, 5.566], [2.324, 8.941, 2.653], [0.42, 9.066, 5.424], [10.326, 4.152, 7.056], [6.446, 8.188, 10.088], [10.242, 3.831, 3.681], [5.585, 10.379, 1.823], [5.166, 3.058, 0.588], [5.003, 5.649, 8.32], [8.101, 0.799, 5.822], [10.08, 0.675, 3.118], [7.943, 8.236, 4.069]], "O": [[7.033, 6.558, 0.579], [7.08, 1.289, 1.959], [3.393, 2.778, 10.314], [0.105, 4.41, 9.073], [9.887, 10.432, 9.855], [9.193, 2.24, 6.93], [3.048, 3.301, 5.337], [1.362, 3.881, 0.553], [1.244, 1.673, 9.476], [3.128, 7.224, 1.591], [10.339, 6.537, 10.511], [5.897, 4.238, 9.591], [8.48, 8.166, 9.947], [4.119, 9.649, 9.405], [8.547, 4.662, 7.964], [7.041, 9.613, 5.815], [9.217, 10.193, 4.503], [4.712, 2.401, 2.562], [6.596, 6.688, 3.208], [6.17, 4.126, 7.037], [0.862, 0.148, 6.527], [6.766, 1.928, 10.046], [4.81, 6.73, 10.133], [9.411, 10.075, 1.664], [4.75, 0.932, 0.36], [9.148, 2.177, 9.49], [9.598, 7.009, 7.953], [10.279, 4.857, 5.254], [6.614, 1.516, 7.421], [2.464, 9.96, 0.843], [6.842, 6.789, 8.432], [3.908, 4.699, 1.388], [8.409, 4.494, 0.113], [5.219, 8.491, 1.136], [2.211, 5.886, 10.005], [3.321, 7.164, 8.197], [9.412, 8.012, 5.537], [4.22, 8.676, 5.828], [8.084, 4.43, 3.728], [0.789, 7.891, 1.799], [0.775, 2.155, 3.975], [3.783, 0.91, 5.65], [3.74, 4.043, 7.948], [8.822, 2.069, 4.126], [5.464, 3.702, 4.642], [6.582, 9.551, 3.356], [6.879, 10.104, 0.114], [6.375, 4.286, 1.888], [4.658, 6.029, 6.308], [1.262, 8.084, 6.945], [1.248, 8.493, 9.677], [1.117, 2.641, 7.185], [9.044, 10.201, 7.292], [1.664, 4.664, 3.137], [4.34, 5.87, 3.698], [7.197, 7.074, 5.695], [6.557, 9.3, 8.32], [4.087, 1.341, 8.251], [1.454, 5.342, 7.242], [8.932, 7.399, 2.569], [1.896, 7.938, 4.456], [10.073, 4.857, 1.945], [6.372, 1.326, 4.837], [4.053, 9.998, 3.182], [1.103, 10.254, 3.701], [9.705, 2.044, 1.56]], "Zr": [[2.974, 7.203, 6.129], [5.157, 10.136, 4.958], [5.742, 0.381, 8.973], [1.449, 5.79, 1.367], [4.665, 2.749, 6.591], [3.61, 3.984, 3.406]]}}, "run_times": ["melt and quench on the learned potential PET-MAD-S 1.6 (with VASP's single points, to correct its pressure), 6 runs (99 to 102 atoms): 5,517 to 12,728 s each on 4 vCPUs (AMD EPYC, Intel Xeon).", "r²SCAN+rVV10 relaxation in VASP, 6 runs (99 to 102 atoms): 254 to 931 s each on 16 vCPUs (AMD EPYC, Intel Xeon).", "r²SCAN response to a field in VASP, 4 runs (99 to 102 atoms): 890 to 2,218 s each on 16 vCPUs (AMD EPYC, Intel Xeon).", "r²SCAN+rVV10 force constants in VASP, 4 runs (99 to 102 atoms): 516 to 913 s each on 16 vCPUs (AMD EPYC).", "r²SCAN+rVV10 elastic constants in VASP, 6 runs (99 to 102 atoms): 787 to 1,618 s each on 16 vCPUs (AMD EPYC, Intel Xeon).", "HSE06 levels in VASP, 4 runs (99 to 102 atoms): 236 to 377 s each on 16 vCPUs (AMD EPYC, Intel Xeon).", "r²SCAN optical spectrum in VASP, 4 runs (99 to 102 atoms): 540 to 935 s each on 16 vCPUs (AMD EPYC, Intel Xeon)."]}